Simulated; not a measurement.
{"formula": "P", "space_group": "C2/m", "property": "band gap", "method": {"name": "HSE06, without phonons or spin–orbit coupling, but for the values that name the coupling", "program": "dft"}, "notes": ["HSE06's band edges were sought on its k-mesh, at points where the ground state's bands lie at or near their edges, and where its own levels pointed to a narrower gap. So a place that symmetry doesn't fix is usually taken from those bands, and is only rough.", "Coordinates of k are in the reciprocal axes of the conventional cell."], "caution": "The crystal's structure or ground state is in some doubt; see the notes after the results.", "values": {"band_gap_eV": 3.37, "gap_type": "indirect", "valence_top_at": "zone-boundary point k = (0.5, 0.5, −0.5)", "conduction_bottom_at": "Γ", "least_direct_gap_eV": 3.74, "least_direct_gap_at": "near k = (0.23, 0, −0.1)", "band_gap_with_spin_orbit_eV": 3.37}, "measured": ["Measured on P (black phosphorus, Cmce): band gap 0.3 eV (direct).", "Measured on P (black phosphorus (orthorhombic), Cmce): band gap 0.33 eV (4.4 K, scanning tunneling spectroscopy).", "Measured on P (black phosphorus, Cmce): band gap 0.3 eV (bulk).", "Measured on P (orthorhombic black phosphorus (A17), Cmce): band gap 0.35 eV."], "structure": {"cell": {"a": 9.238, "b": 8.265, "c": 5.422, "beta": 90.28}, "sites": [["P", "4i", 0.1488, 0, 0.2559], ["P", "4i", 0.2837, 0, 0.9244], ["P", "8j", 0.1452, 0.3674, 0.7457]], "relaxed_in": "r²SCAN+rVV10", "starting_structure": "a calculated one from the Materials Project"}, "ground_state": {"method": "r²SCAN+rVV10", "program": "dft", "energy_above_hull_meV_per_atom": 171, "band_gap_eV": 2.82, "magnetic_order": "none"}, "notes_on_the_results": {"notes": ["Spin–orbit coupling doesn't change the gap in r²SCAN on this structure, and so is taken not to change HSE06's.", "The remaining notes are on the crystal's structure and ground state.", "The crystal lies 171 meV per atom above another structure of this formula, in space group P2/c, whose strongest bonds, judged by their lengths, form layers."]}, "run_times": {"this_property": ["HSE06 single point with band energies (8 atoms, 54 k-points, bands at 7 k-points): 82 s on 16 vCPUs (AMD EPYC).", "r²SCAN single point, 2 runs (8 atoms): 3 s (48 k-points) and 5 s (180 k-points) on 4 vCPUs.", "r²SCAN single point with band energies, 2 runs (8 atoms, 48 k-points): 4 s (bands at 53 k-points) and 6 s (bands at 106 k-points) on 4 vCPUs (AMD EPYC).", "r²SCAN+SOC single point with band energies (8 atoms, 48 k-points, with a search for the band edges): 1.7 min on 16 vCPUs (Intel Xeon).", "Together these used 51 vCPU-minutes.", "Of these, the runs added for a study of the band edges with spin–orbit coupling used 29 vCPU-minutes."]}}